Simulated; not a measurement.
{"formula": "SbH2Cl6", "space_group": "C2/c", "property": "Bader charges", "method": {"name": "r²SCAN+rVV10, with Bader's analysis of the density", "program": "our DFT code", "known_error": "In our tests on over 100 crystals, our DFT code's and VASP's mean charges of an element differed by 0.01 e in the median, and by about 0.3 e at most, in perchlorates, where our DFT code's match a calculation with all the electrons."}, "notes": ["Sites are numbered by element in the order of the structure's list, and are given only where an element's atoms differ by 0.05 e or more.", "A Bader charge is not an oxidation state: in a salt it's usually smaller, and in an alloy it also counts how the atoms share the space.", "Our own script averages the atoms' charges, and gives any maximum of the density on a bond between two like atoms of a non-metal or metalloid to those atoms.", "The values leave out spin–orbit coupling.", "The remaining notes are on the crystal's structure and ground state.", "r²SCAN+rVV10 can choose the wrong magnetic order, or give one to a crystal that really has none."], "caution": "The crystal's structure or ground state is in some doubt; see the notes after the results.", "structure": {"cell": {"a": 12.44, "b": 11.225, "c": 6.206, "beta": 100.53}, "sites": [["Sb", "4e", 0, 0.1128, 0.25], ["H", "8f", 0.1222, 0.4763, 0.7993], ["Cl", "8f", 0.1201, 0.0799, 0.6211], ["Cl", "8f", 0.1212, 0.2499, 0.1368], ["Cl", "8f", 0.1296, 0.4139, 0.6267]], "relaxed_in": "r²SCAN+rVV10", "starting_structure": "a calculated one from the Alexandria database"}, "values": {"mean_charges_e": {"Sb": 1.93, "H": 0.35, "Cl": -0.44}, "charges_of_unlike_sites_e": {"Cl1": -0.48, "Cl2": -0.48, "Cl3": -0.35}, "mean_basin_volumes_Å3": {"Sb": 15.9, "H": 4.2, "Cl": 31.3}}, "ground_state": {"method": "r²SCAN+rVV10", "program": "our DFT code", "energy_above_hull_meV_per_atom": 63, "magnetic_order": "antiferromagnetic"}, "notes_on_the_results": {"notes": ["The remaining notes are on the crystal's structure and ground state.", "In r²SCAN+rVV10, a gap as narrow as this crystal's is often half the real one, or less.", "By the formula's charges, its Sb has a partly filled s shell, so in the real crystal those ions may split into two valences, and have no moments. In our tests the lowest forms of BaBiO₃, SrBiO₃ and BiO₂ had two Bi sites and no moments."]}, "run_times": {"this_property": ["Our DFT code, r²SCAN+rVV10 single point with Bader charges (36 atoms, 48 k-points, spin-polarised): 60 s on 16 vCPUs (Intel Xeon)."]}}